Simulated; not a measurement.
{"formula": "TiAu", "space_group": "P4/nmm", "property": "orbital make-up of the electronic states", "method": {"name": "r²SCAN, with Löwdin's projections of the states", "program": "our DFT code", "known_error": "In our tests on 61 crystals, our DFT code and VASP agreed within 0.05 eV on a centre and 1 point on a share nine times in ten, but another choice of orbitals often changes a share by 10 to 60% of itself, and typically moves a centre by 0.1 eV, or by 0.3 for an early metal's d and 0.7 for a metal's p."}, "notes": ["Our DFT code projects the states on free atoms' orbitals, made orthogonal by Löwdin's method, and our own script averages over energy, so counts and shares are approximate.", "A shell's centre is the mean energy of the middle 80% of its filled states, over all its element's atoms, and its marks are the means around their 10% and 90% points. Its count includes its share of the bonds, so a formally empty shell has one too.", "Energies are from the Fermi level, and states are counted down to −12 eV, or −17 for Ti 3d. A shell may have gaps between its marks, so its centre is a mean and needn't be a level. Weight in a distant band can pull a mark far out, and the centre too.", "Densities of states are of both spins, and are converged to about 5%, except beside narrow peaks and in dips. Those at the Fermi level are averaged over about 0.1 eV, so beside a steep edge they take in its tail.", "The rest of the states lies in shells that aren't named, such as most elements' outer s, or in no orbital, as between the atoms. Most metals' empty p shells aren't projected on, so their neighbours' counts and shares take in part of that weight.", "These states are calculated without spin–orbit coupling, which would split Au 5d.", "The remaining notes are on the crystal's structure and ground state.", "A real form can lie above another if it is made at high pressure or temperature. DFT can also misrank two forms, as r²SCAN puts rutile above anatase, and hcp Co above bcc."], "caution": "The crystal's structure or ground state is in some doubt; see the notes after the results.", "values": {"filled_shells": {"Ti 3d": {"electrons_per_atom": 2.9, "centre_eV": -1.57, "lower_mark_eV": -5.2, "upper_mark_eV": -0.4}, "Au 5d": {"electrons_per_atom": 9.6, "centre_eV": -5.19, "lower_mark_eV": -6.6, "upper_mark_eV": -3.7}}, "states_at_the_fermi_level_per_eV_per_atom": 0.51, "mean_states_per_eV_per_atom_in_ranges_from_the_fermi_level": {"−1.5 to 0 eV": 0.92, "−0.3 to 0 eV": 0.52, "0 to 0.3 eV": 0.48, "0 to 1.5 eV": 0.88}, "shares_at_the_fermi_level_percent": {"Ti 3d": 65, "Au 5d": 5, "the rest": 30}, "states_at_the_fermi_level_per_eV_per_atom_of_its_element": {"Ti 3d": 0.66, "Au 5d": 0.05}}, "structure": {"origin_choice": 2, "cell": {"a": 3.326, "c": 6.085}, "sites": [["Ti", "2c", 0.25, 0.25, 0.136], ["Au", "2c", 0.25, 0.25, 0.6395]], "relaxed_in": "r²SCAN", "starting_structure": "a calculated one from the Materials Project"}, "ground_state": {"method": "r²SCAN", "program": "our DFT code", "energy_above_hull_meV_per_atom": 6, "magnetic_order": "none"}, "notes_on_the_results": {"notes": ["Within 1.5 eV of the Fermi level the density of states, per eV and atom and averaged over about 0.1 eV, is highest (2.21) at −0.80 eV. It stays above half of that from −0.97 to −0.68 eV. Within 1.5 eV of the Fermi level it is lowest (0.40) at the lower end of that range.", "The remaining notes are on the crystal's structure and ground state.", "The crystal lies 6 meV per atom above another structure of this formula, one from the Materials Project in space group Pmma."]}, "run_times": {"this_property": ["Our DFT code, r²SCAN single point with density of states (4 atoms, 726 k-points, 4,400-point k-mesh for the density of states): 37 s on 4 vCPUs (AMD EPYC)."]}}